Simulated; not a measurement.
{"formula": "FeSbS", "space_group": "P2_1/c", "property": "point defect", "of": {"defect": "N on S's site"}, "method": {"name": "HSE06 supercell at one k-point, with the atoms held where r²SCAN left them after a search in PBEsol, and corrected for its size", "program": "VASP 6.6.1, with our DFT code for the band gap and the permittivities, and pydefect 0.10.1 for the correction", "known_error": "Only two deep acceptors' levels were checked, which were 0.06 and 0.13 eV deeper than measured."}, "notes": ["Charges from +3 to −1 were calculated, in a supercell of 72 atoms whose images lie 11.2 Å apart. There, at one mean-value k-point, away from Γ, VASP relaxed 16 defect structures with PBEsol, and then, with r²SCAN, the best at each charge that the defect held. A relaxation stops, often at its first step in the second functional, once it is predicted to gain under 4 meV more in the first or 8 meV in the second, and that gain is counted. One that runs out of steps may have up to 50 meV left. The size correction (after Kumagai and Oba) uses a static permittivity of 33 to 35 by axis.", "VASP then ran HSE06 on four of the defect's structures and on the perfect cell, with the atoms held. Those are the states that were stable in r²SCAN or might become so, and the hybrid hasn't tested any other charge. The valence-band top is the perfect cell's highest level, moved by r²SCAN's step from its k-point to the true top, and the gap of 1.3 eV is HSE06's by our DFT code. These values leave out spin–orbit coupling, which hardly changes the ground state's gap."], "caution": "Some of these results are doubtful; see the notes after them.", "values": {"stable_charges": null, "transition_levels": null}, "structure": {"cell": {"a": 6.018, "b": 5.908, "c": 5.996, "beta": 112.19}, "sites": [["Fe", "4e", 0.1986, 0.0169, 0.1972], ["Sb", "4e", 0.3527, 0.6319, 0.1305], ["S", "4e", 0.1415, 0.137, 0.8288]], "relaxed_in": "r²SCAN", "starting_structure": "a measured one from the Crystallography Open Database"}, "ground_state": {"method": "r²SCAN", "program": "our DFT code", "energy_above_hull_meV_per_atom": 114, "magnetic_order": "none"}, "notes_on_the_results": {"notes": ["Its levels in HSE06 aren't settled, since not every run finished soundly.", "Counting from the valence-band top, the study from r²SCAN's energies, in the same gap, has (+2/0) at 0.65 eV; (0/−1) at 0.89 eV.", "These further numbers aren't settled. By HSE06's own states, at +1, 0 and −1, (+1/0) lies 0.64 eV below the conduction-band bottom.", "The remaining notes are on the crystal's structure and ground state.", "Without spin–orbit coupling, a narrow gap in r²SCAN of a compound of Sb, Te, Hg or Tl can be too wide as well as too narrow."]}, "run_times": {"this_property": ["Our DFT code, r²SCAN single point (12 atoms, 48 k-points): 9 s on 4 vCPUs (AMD EPYC).", "Our DFT code, HSE06 single point with band energies (12 atoms, 80 k-points, bands at 4 k-points): 2.6 min on 16 vCPUs (AMD EPYC).", "Our DFT code, HSE06 single point (12 atoms, 80 k-points): 82 s on 16 vCPUs (AMD EPYC).", "Our DFT code, r²SCAN single point with band energies (12 atoms, 96 k-points, bands at 4 k-points): 12 s on 4 vCPUs (AMD EPYC).", "Our DFT code, r²SCAN DFPT Γ-point phonons, permittivity and Born charges with their ground state (12 atoms, 120 k-points, further k-points of its own for the field's response): 58 s on 16 vCPUs (AMD EPYC).", "pydefect, finite-size charge corrections, 20 runs: 2 to 4 s each on 4 vCPUs, summing to 56 s.", "Its runs, timed or not, include those on the perfect crystal, and the semilocal search for the defect's structures."]}}